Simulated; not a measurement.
{"formula": "NiPS3", "space_group": "C2/m", "property": "each d shell's own U and V, and the gap and moments with them", "method": {"name": "linear response for U and V in r²SCAN, starting from the crystal as relaxed in r²SCAN+rVV10", "program": "dft", "settings": {"element": "Ni"}, "run_in": "r²SCAN+U+V", "as_run": ["The DFT code calculated U and V by linear response in r²SCAN, from small finite shifts of the levels, in the ground state's magnetic order and with no atom moved, and repeated that until they were self-consistent."], "by_quantity": ["band gap, spin moment of Ni: r²SCAN with its own U and V"], "in_general": "U, the repulsion within a d shell, and V, that with the ligands' p shells, come from their occupations' response to shifted levels, self-consistently in r²SCAN, on the ground state's structure and magnetic order. A U belongs to its functional and orbitals, here the 2+ ions'. Gaps missed measured ones by 0.4 eV on average in chlorides, bromides and chalcogenides, and 1 in oxides. MnF₂'s is over 3 eV too narrow. The DFT code calculates the states, their responses and each U and V. Our own scripts take means, gaps and orbitals' shares from its outputs, and the middle of any V that it gives only as a range.", "caveats": ["U and V are calculated, but the orbitals on which they act were chosen here partly for giving gaps nearer to some measured ones, perhaps including this crystal's."]}, "notes": ["The DFT code calculated U and V by linear response in r²SCAN, from small finite shifts of the levels, in the ground state's magnetic order and with no atom moved, and repeated that until they were self-consistent."], "structure": {"cell": {"a": 5.806, "b": 10.053, "c": 6.628, "beta": 106.88}, "sites": [["Ni", "4g", 0, 0.1666, 0], ["P", "4i", 0.4424, 0, 0.8295], ["S", "4i", 0.2384, 0, 0.241], ["S", "8j", 0.2516, 0.3287, 0.2403]], "relaxed_in": "r²SCAN+rVV10", "starting_structure": "a calculated one from the Materials Project"}, "values": {"mean_U_by_linear_response_in_r²SCAN_in_eV": 5.95, "mean_V_to_the_ligands_by_linear_response_in_r²SCAN_in_eV": 0.42, "band_gap_by_r²SCAN+U+V_in_eV": 2.83, "band_gap_by_r²SCAN+U_with_its_own_U_and_no_V_in_eV": 2.83, "largest_moment_of_an_atom_by_r²SCAN+U+V_in_μB": 1.64}, "notes_on_the_results": {"notes": ["U: Ni 5.95 eV. V: Ni–S 0.42 eV at 2.44 Å.", "Raising the d levels of one Ni atom drives electrons out of its shell at 0.119 per eV with the potential held, and at 0.0708 once the other electrons have responded. U is roughly the difference of those two rates' reciprocals.", "Occupations of the natural d orbitals, out of 1: Ni, 8.29 electrons, majority 0.99 × 5 and minority 0.99 × 3, 0.18 × 2.", "Band gap: U and V give 2.83 eV, the same U alone gives 2.83 eV, and plain r²SCAN gives 1.55 eV.", "Moments within atomic spheres, with U and V, with the same U alone and with neither, in turn: Ni 1.64, 1.67 and 1.39 μB.", "Within 0.3 eV of the k-mesh's band edges, the valence band is 86% S p, 8% Ni d and 3% P p, and the conduction band 41% Ni d, 22% S p, 19% P p and 18% other orbitals. Here d is counted on the 2+ ions' orbitals, and the other orbitals are all the rest, such as s bands and the other cations' empty shells."]}, "run_times": {"this_calculation": ["r²SCAN+U+V self-consistent Hubbard parameters by finite-difference linear response in the cell and a supercell, with ground states and bands (160 atoms, 1 k-point, spin-polarised): 16 min on 60 vCPUs (Intel Xeon)."]}}